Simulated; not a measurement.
{"formula": "Zn2Sn2AsP3", "space_group": "C2", "property": "point defect", "of": {"defect": "Sn on Zn's site"}, "method": {"name": "r²SCAN supercell at one k-point, searched from several starting structures in PBEsol, corrected for its size, and set against HSE06's band edges", "program": "VASP 6.6.1, with our DFT code for the band edges and the permittivity, and pydefect 0.10.1 for the correction"}, "notes": ["Charges from +2 to −4 were calculated, in a supercell of 48 atoms whose images lie 10.7 Å apart. There, at one mean-value k-point, away from Γ, VASP relaxed 24 defect structures with PBEsol, and then, with r²SCAN, the best at each charge that the defect held. A relaxation stops, often at its first step in the second functional, once it is predicted to gain under 4 meV more in the first or 8 meV in the second, and that gain is counted. One that runs out of steps may have up to 50 meV left. The size correction (after Kumagai and Oba) uses a static permittivity of 13.2 to 13.7 by axis."], "caution": "Some of these results are doubtful; see the notes after them.", "structure": {"cell": {"a": 12.781, "b": 5.695, "c": 5.71, "beta": 116.55}, "sites": [["Zn", "4c", 0.1293, 0, 0.8695], ["Sn", "4c", 0.1256, 0.512, 0.379], ["As", "2a", 0, 0.229, 0], ["P", "2b", 0, 0.7797, 0.5], ["P", "4c", 0.2501, 0.2582, 0.7693]], "relaxed_in": "r²SCAN", "starting_structure": "a calculated one from the Open Quantum Materials Database"}, "values": {"host_band_gap_eV": 1.39, "stable_charges": [2, 1, 0], "transition_levels": [{"charges": "+2/+1", "above_valence_band_eV": 1.21, "below_conduction_band_eV": 0.18}, {"charges": "+1/0", "above_valence_band_eV": 1.22, "below_conduction_band_eV": 0.17}], "formation_energy_with_fermi_level_at_valence_band_top_eV": {"+2": -0.52, "+1": 0.69, "0": 1.91, "-1": 3.72, "-2": 5.25}, "formation_energy_with_fermi_level_in_mid_gap_eV": 0.87, "growth_for_these_energies": {"favours_the_defect": "most", "chemical_potentials_from_elements_at_0_K_eV": {"Sn": 0.0, "Zn": -0.74}, "in_equilibrium_with": ["solid ZnSnAs₂ from the Materials Project", "solid SnAs (structure by analogy)"]}, "opposite_growth": {"chemical_potentials_from_elements_at_0_K_eV": {"Sn": -0.1, "Zn": -0.2}, "in_equilibrium_with": ["solid ZnSnP₂ from the Materials Project", "solid ZnP₂ from the Materials Project", "solid Zn₃P₂ from the Materials Project"], "adds_to_formation_energy_eV": 0.65}, "unpaired_electrons": {"+2": 0, "+1": 1, "0": 0}, "capture_of_a_carrier": {"charge_before": 1, "captures": "hole", "zero_phonon_line_eV": 1.21, "relaxation_energy_eV": 0.3, "mean_phonon_energy_meV": 29, "huang_rhys_factor": 10.6, "classical_barrier_to_nonradiative_capture_eV": 0.68, "emission_peak_if_radiative_eV": 0.91, "emission_width_at_300_K_eV": 0.31}}, "ground_state": {"method": "r²SCAN", "program": "our DFT code", "energy_above_hull_meV_per_atom": 3, "magnetic_order": "none"}, "notes_on_the_results": {"notes": ["Aligned by the mean electrostatic potential, HSE06's valence-band top lies 0.24 eV below r²SCAN's, and its conduction-band bottom 0.16 eV above r²SCAN's, whose gap is 0.99 eV with the supercell's settings. These values leave out spin–orbit coupling, which narrows the ground state's gap by 0.04 eV. Unless it is said below, a deep level stays put while those edges move, so its depth changes by that edge's shift.", "No negative state was found to be stable in the gap (though the crossing (0/−1) lies only 0.42 eV inside the conduction band).", "At a charge of +2, it has 3 P at 2.52 Å and 1 As at 2.59 Å, where Zn had 3 P at 2.38 Å and 1 As at 2.47 Å. At a charge of +1, with one unpaired electron and 71% of the atoms' spin on one Sn and three P, it has 3 P at 2.60 Å and 1 As at 2.66 Å, where Zn had 3 P at 2.38 Å and 1 As at 2.47 Å. At a charge of 0, it has 3 P at 2.58 to 2.61 Å and 1 As at 3.08 Å, where Zn had 3 P at 2.38 Å and 1 As at 2.47 Å, and lies 0.9 Å off the site.", "At a charge of −2 it or the atoms near it can rearrange, but the best such structure that was found misses being stable by 0.55 eV where it comes nearest: it has 2 P at 2.65 to 2.70 Å, 1 As at 2.84 Å and 1 Sn at 2.98 Å, where Zn had 3 P at 2.38 Å and 1 As at 2.47 Å (of which 1 P is now 3.30 Å away), and lies 0.7 Å off the site, and one P atom has moved 1.5 Å away from the defect's site.", "These energies put the crystal 3 meV per atom above its competing phases of other formulas, which is within the functional's error, so it is taken as level with them, which narrows the chemical potentials' range or fixes them.", "At a charge of +1 the defect can capture a hole from the valence-band top, which frees 1.21 eV. The atoms then move, by 3.4 amu^½ Å in mass-weighted distance, and give 0.30 eV to phonons, so the emission peaks at 0.91 eV. Of that relaxation, 0.03 eV is the correction for the cell's size, mostly for the ions' polarisation beyond it. The motion and its forces are only those within the cell. By the forces that set off that motion, the phonons' mean energy is 29 meV, and so the Huang–Rhys factor is 11. That makes the band 0.22 eV wide at half its height in the cold, and 0.31 eV at 300 K. The two states' parabolas cross 0.68 eV up, which is the classical barrier to capture without light. Any error in HSE06's gap passes into these energies. Stiff modes rule the phonons' mean energy, so the Huang–Rhys factor is a lower bound. In our tests in GaN, this method's emission peaks were 0.15 to 0.9 eV too low.", "At a charge of −4 at least one starting structure didn't settle, or rearranged the whole cell, and is left out.", "With the Fermi level at the valence-band top, the formation energy is 7.25 eV at a charge of −3 and 9.33 eV at −4. By these runs those charges are never stable, and in a larger cell the defect may not keep them.", "With the Fermi level less than 0.26 eV above the valence-band top its energy is below zero, so it would form until it had pushed the Fermi level back.", "The charge +1 is stable by only 0.01 eV, which is within this method's error, so it may not be stable at all. Only the nearest neighbours are listed, so longer bonds may be left out.", "The remaining notes are on the crystal's structure and ground state.", "At its size, the gap in r²SCAN is typically 20 to 40% too narrow, by our tests, and can be under half the real one."], "on_the_method": {"known_error": "This sort of defect wasn't checked systematically, but donors' levels deeper than 0.1 eV were 0.4 eV from measured ones on average, and anion vacancies' 0.6 eV; formation energies were 0.5 eV off for Schottky and Frenkel pairs, nearly all in halides, and a like calculation of neutral oxygen vacancies was 0.8 eV off."}}, "run_times": {"this_property": ["Our DFT code, r²SCAN single point (8 atoms, 48 k-points): 13 s on 4 vCPUs (Intel Xeon Platinum 8488C).", "Our DFT code, HSE06 single point with band energies (8 atoms, 75 k-points, bands at 3 k-points): 86 s on 16 vCPUs (Intel Xeon).", "Our DFT code, r²SCAN single point with band energies (8 atoms, 5×5×5 k-mesh, bands at 4 k-points): 14 s on 4 vCPUs (Intel Xeon).", "Our DFT code, r²SCAN DFPT Γ-point phonons, permittivity and Born charges with their ground state (8 atoms, 128 k-points, 9×9×9 k-mesh for the density and further k-points of its own for the field's response): 2.2 min on 16 vCPUs (AMD EPYC).", "pydefect, finite-size charge corrections, 31 runs: 2 to 3 s each on 4 vCPUs, summing to 66 s.", "Its runs, timed or not, include those on the perfect crystal, and any on an element, but not those behind its hull of competing phases."]}}